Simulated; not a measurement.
{"formula": "Ba2Zn3As2O2", "space_group": "I4/mmm", "property": "large polarons", "method": {"name": "r²SCAN, by Fröhlich's model and Feynman's solution of it, from the band masses, the Born charges and the vibrations at Γ", "program": "dft", "known_error": "In our tests on six simple semiconductors and halides, the electrons' coupling lay within 20% of the value that follows from measurements in five (listed by Devreese, arXiv:cond-mat/0004497) and was half of it in CuCl (whose measured phonon we took from memory), and holes, edges of d or f bands and compounds of Pb, Bi or Po weren't tested."}, "notes": ["Spin–orbit coupling is left out. Where the edge is made of the p, d or f levels of As, it can change a mass severalfold, and the other values change with the mass.", "Masses are in electron masses, at the polar phonons' energy from each band edge, and α is the Fröhlich coupling. The model leaves out short-range forces, which can trap a carrier whatever its α.", "Here k is in the reciprocal vectors of the cell that is given.", "The remaining notes are on the crystal's structure and ground state.", "The gap of an oxide of Zn, Cd, In or tetravalent Sn in r²SCAN is often half the real one."], "caution": "Some of these results are doubtful; see the notes after them.", "structure": {"cell": {"a": 4.168, "c": 19.912}, "sites": [["Ba", "4e", 0, 0, 0.4113], ["Zn", "2a", 0, 0, 0], ["Zn", "4d", 0, 0.5, 0.25], ["As", "4e", 0, 0, 0.1752], ["O", "4c", 0, 0.5, 0]], "relaxed_in": "r²SCAN", "starting_structure": "a calculated one from the Materials Project"}, "values": {"electron_frohlich_coupling": null, "electron_polaron_binding_meV": null, "electron_polaron_mass_m_e": null, "hole_frohlich_coupling": 1.18, "hole_polaron_binding_meV": 36, "hole_polaron_mass_m_e": 0.53, "mean_longitudinal_polar_phonon_meV": 31}, "ground_state": {"method": "r²SCAN", "program": "dft", "energy_above_hull_meV_per_atom": 6, "magnetic_order": "none"}, "notes_on_the_results": {"notes": ["ε∞ is 8.60 and ε₀ is 22.5, and 1/ε∞ − 1/ε₀, as a mean over directions, is 0.0715. The longitudinal polar modes that screen most lie between 9 and 50 meV. One mean stands for them only roughly.", "Electrons, at the zone-boundary point k = (0, 0, 1): the conductivity mass is 0.23, and α uses ⟨√m⟩² = 0.27. Summed over the polar modes, α is 0.86, and with a mean phonon of 30 meV the length √(ħ/2mω) is 21.6 Å. The polaron is bound by 26.1 meV, and its mass is 0.27. With the band's anisotropy, the coupling is taken to add to the polaron's mass as α = 1.00 would in a round band. By direction and band, the masses run from about 0.16 to 1.3 or more, so one mass stands for them only roughly. None of these numbers for the electrons counts as a value, since in r²SCAN another valley at Γ, or a flat stretch of the band, lies within 0.05 eV of their edge, and the model leaves that out.", "Holes, at Γ: the conductivity mass is 0.41, and α uses ⟨√m⟩² = 0.53, over 2 bands. Summed over the polar modes, α is 1.18, and with a mean phonon of 30 meV the length √(ħ/2mω) is 15.4 Å. The polaron is bound by 36.4 meV, and its mass is 0.53. With the band's anisotropy, the coupling is taken to add to the polaron's mass as α = 1.43 would in a round band. By direction and band, the masses run from about 0.11 to 2.6 or more, so one mass stands for them only roughly.", "With so narrow a calculated gap, ε∞ and a light band's mass can be far off, and the polarons' values with them."]}, "run_times": {"this_property": ["r²SCAN DFPT Γ-point phonons, permittivity and Born charges with their ground state (9 atoms, 243 k-points, 1,125-point k-mesh for the density and further k-points of its own for the field's response): 69 s on 16 vCPUs (AMD EPYC).", "r²SCAN single point with band energies, 4 runs (9 atoms, 128 k-points): from 6 s (bands at 3 k-points) to 12 s (bands at 49 k-points) on 4 vCPUs (AMD EPYC), summing to 34 s.", "Together these used 21 vCPU-minutes."]}}